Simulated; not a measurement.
{"formula": "MgRhOsO6", "space_group": "P4_2nm", "property": "magnetic ground state among collinear orders", "method": {"name": "r²SCAN", "program": "dft", "known_error": "On insulators without a U in our tests, it told rightly whether a magnet has a net moment or is an antiferromagnet in 124 of 135, missed measured ordered moments by 0.4 μB on average, and gave an order to 9 of 22 that really have none. Its competing phases and elements may have used any of our builds. Put on one zero, their energies agreed within 0.13 meV per atom in nine of ten, but about one magnetic run in fifty ended in another state."}, "notes": ["The moments are spins alone, and a site's is that within a sphere whose radius is about 0.4 of its atom's shortest bond. That holds only a third to three quarters of a 4d or 5d ion's spin.", "A label such as O1 counts that element's sites, in the structure's order.", "The values with spin–orbit coupling rest on a further run, with no atom moved and the spins started along c. All the others leave it out.", "The ground state's band edges weren't searched for again with spin–orbit coupling, so its gap with that may be too wide. The ground state's two gaps alone don't show whether spin–orbit coupling has inverted the bands.", "The magnetic orders were compared without spin–orbit coupling, which is strong on Os, and can change which is lowest."], "caution": "Some of these results are doubtful; see the notes after them.", "structure": {"cell": {"a": 4.573, "c": 9.106}, "sites": [["Mg", "2a", 0, 0, 0], ["Rh", "2a", 0, 0, 0.3293], ["Os", "2a", 0, 0, 0.6683], ["O", "4c", 0.1855, 0.1855, 0.5051], ["O", "4c", 0.1959, 0.1959, 0.8226], ["O", "4c", 0.2085, 0.2085, 0.1676]], "relaxed_in": "r²SCAN", "starting_structure": "a calculated one from the Alexandria database"}, "values": {"magnetic_order": "antiferromagnetic", "kind_of_order_is_decided_in_this_method": true, "net_moment_μB_per_formula_unit": 0.0, "site_moments_μB": {"Os": [0.38, -0.38], "O1": [0.04, -0.04], "O2": [0.06, -0.06]}, "with_spin_orbit": {"sizes_of_spin_moments_μB": {"Os": 0.36}}, "without_it_on_the_same_k_points": {"sizes_of_spin_moments_μB": {"Os": 0.38}}, "list_of_orders": [{"order": "the ground state's order (spins opposed in half of the Os–Os pairs at 4.57 Å and half at 5.59 Å)", "energy_meV_per_magnetic_atom": -38}, {"order": "spins opposed in all of the Os–Os pairs at 4.57 Å and half at 5.59 Å", "energy_meV_per_magnetic_atom": -12.2}, {"order": "spins opposed in none of the Os–Os pairs at 4.57 Å and all at 5.59 Å", "energy_meV_per_magnetic_atom": -11.3}, {"order": "spins opposed in none of the Os–Os pairs at 4.57 Å and half at 5.59 Å", "energy_meV_per_magnetic_atom": -8.1}, {"order": "parallel spins", "energy_meV_per_magnetic_atom": 0}]}, "ground_state": {"method": "r²SCAN", "program": "dft", "energy_above_hull_meV_per_atom": 6}, "notes_on_the_results": {"notes": ["By their coarse meshes of k-points, the list's energies can be several meV off.", "Spins are opposed in half of the Os–Os pairs at 4.57 Å and in half at 5.58 Å. The spins form alternating (101) layers, 4.1 Å apart.", "This is the lowest state found from 11 collinear starts. The list's distances and energies, per Os, are from rougher runs with fewer k-points, on the structure relaxed from parallel spins. With the two compared states relaxed and with the full k-points, this state lies 39 meV per Os below parallel spins. The list leaves out further states, from −5.6 up.", "Without a U, the gap in r²SCAN of a compound with moments on an open d shell can be several times too narrow."]}}